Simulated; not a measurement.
{"material": "amorphous BTmO₃ on GaN", "family": "amorphous insulators on GaN and silicon carbide", "design": {"channel": "GaN", "host": "B", "guest": "Tm", "share": 0.5, "nitrogen": 0}, "what": "one periodic stack of amorphous BTmO₃ and GaN(0001), with two interfaces", "formula": "Ga120Tm24B24H18N120O81", "method": "Quenched from the melt with the learned potential PET-MAD, and partly relaxed in r²SCAN (our DFT code) with the channel's inner planes held. The barriers use this stack's line-up, HSE06 edges for the channel, and dielectric-dependent PBE0 edges for the vibrating glass. The channel is two mirrored halves, whose backs are capped with hydrogen and face each other across a gap.", "check_against_measurements": {"summary": "Barriers for holes were compared with 18 photoemission values from three groups, mostly of simple oxides on GaN. A change of insulator within one group's values was 0.63 eV off, against 1.03 eV for predicting no change, but among the metal oxides alone it was hardly better than predicting no change. Barriers for electrons failed the same check (1.6 eV off, no better than no change), and oxynitrides, the interface's own dipole and the other properties are unchecked.", "properties": {"barrier for holes": {"bar": "missed, with an error in a change of 0.63 eV, where 0.5 was allowed and predicting no change gives 1.03", "least_change_taken_as_resolved": "0.65 eV"}}, "failed": {"barrier for electrons": "an error in a change of 1.63 eV, against a bar of 0.50 and 1.60 for predicting no change"}}, "known_limit": "Against 12 measured cases on GaN and SiC, ten of this method's conduction edges were within about 0.8 eV, as often high as low. MgO's was about 3 eV too low, and that of an oxide of Al and Ti 1.5 eV too high. So a change in the barrier for electrons between insulators was no better than predicting none. Where our DFT code holds a lanthanide's 4f shell in the core, it uses pslibrary's PAW files with an added f projector. That projector was set by agreement with VASP, so a repeat in VASP isn't wholly independent.", "caveats": ["The learned potential treated Tm as Lu. DFT has Tm with its 4f shell in the core, so the edges leave out any 4f levels.", "By our own rule, a cell is partly crystallised if its cations' strongest Bragg peak is over half a perfect crystal's. Glassy ones have 0.15 to 0.4 of it, and some lie between.", "The hybrid's gaps of these glasses can miss those of real films by about 2 eV either way. Silica's is 9.9 eV against a measured 8.9 (Afanas'ev and Stesmans, 2000), and MgO's barriers on GaN are 2.3 eV for holes and 0.1 for electrons, against a measured 1.2 and 2.8 (Supardan and colleagues, 2019)."], "quench_ps": 13.8, "partly_crystallised": false, "strongest_bragg_peak_of_the_cations": 0.142, "barriers_ev": {"electrons": 3.12, "holes": 1.179}, "r2scan_gap_at_one_k_point_ev": 2.274, "largest_force_left_ev_angstrom": 0.043, "structure_from_learned_potential": {"lattice_angstrom": [[9.567, 5.524, 0.0], [-9.567, 5.524, 0.0], [0.0, 0.0, 46.006]], "sites_fractional": [["Ga", 0.0032, 0.5073, 0.6114], ["Ga", 0.1648, 0.8391, 0.6112], ["Ga", 0.9989, 0.0035, 0.61], ["Ga", 0.1651, 0.3326, 0.6085], ["Ga", 0.3334, 0.6732, 0.6102], ["Ga", 0.3326, 0.174, 0.608], ["Ga", 0.5002, 0.5043, 0.6087], ["Ga", 0.665, 0.8362, 0.6079], ["Ga", 0.4998, 0.0078, 0.6092], ["Ga", 0.6659, 0.3407, 0.6121], ["Ga", 0.8333, 0.672, 0.6075], ["Ga", 0.8313, 0.1717, 0.6101], ["N", 0.1668, 0.6732, 0.596], ["N", 0.3308, 0.0055, 0.5959], ["N", 0.1636, 0.1676, 0.5946], ["N", 0.3326, 0.5035, 0.5966], ["N", 0.5003, 0.8387, 0.596], ["N", 0.5022, 0.3393, 0.5958], ["N", 0.6657, 0.6704, 0.5943], ["N", 0.8317, 0.0036, 0.596], ["N", 0.6668, 0.1758, 0.5961], ["N", 0.8339, 0.5038, 0.597], ["N", 0.9991, 0.8374, 0.5958], ["N", 0.0003, 0.3384, 0.5968], ["Ga", 0.1663, 0.6675, 0.5538], ["Ga", 0.3326, 0.0001, 0.5535], ["Ga", 0.166, 0.1664, 0.5528], ["Ga", 0.3333, 0.5007, 0.5535], ["Ga", 0.4998, 0.8339, 0.5533], ["Ga", 0.5012, 0.3341, 0.5533], ["Ga", 0.6666, 0.6671, 0.5524], ["Ga", 0.8336, 0.0008, 0.5534], ["Ga", 0.6668, 0.1682, 0.5537], ["Ga", 0.8333, 0.4996, 0.5539], ["Ga", 0.0007, 0.8342, 0.5533], ["Ga", 0.9997, 0.3341, 0.5538], ["N", 0.0, 0.5, 0.5395], ["N", 0.1667, 0.8333, 0.5395], ["N", 0.0, 0.0, 0.5395], ["N", 0.1667, 0.3333, 0.5395], ["N", 0.3333, 0.6667, 0.5395], ["N", 0.3333, 0.1667, 0.5395], ["N", 0.5, 0.5, 0.5395], ["N", 0.6667, 0.8333, 0.5395], ["N", 0.5, 0.0, 0.5395], ["N", 0.6667, 0.3333, 0.5395], ["N", 0.8333, 0.6667, 0.5395], ["N", 0.8333, 0.1667, 0.5395], ["Ga", 0.0, 0.5, 0.497], ["Ga", 0.1667, 0.8333, 0.497], ["Ga", 0.0, 0.0, 0.497], ["Ga", 0.1667, 0.3333, 0.497], ["Ga", 0.3333, 0.6667, 0.497], ["Ga", 0.3333, 0.1667, 0.497], ["Ga", 0.5, 0.5, 0.497], ["Ga", 0.6667, 0.8333, 0.497], ["Ga", 0.5, 0.0, 0.497], ["Ga", 0.6667, 0.3333, 0.497], ["Ga", 0.8333, 0.6667, 0.497], ["Ga", 0.8333, 0.1667, 0.497], ["N", 0.1667, 0.6667, 0.483], ["N", 0.3333, 1.0, 0.483], ["N", 0.1667, 0.1667, 0.483], ["N", 0.3333, 0.5, 0.483], ["N", 0.5, 0.8333, 0.483], ["N", 0.5, 0.3333, 0.483], ["N", 0.6667, 0.6667, 0.483], ["N", 0.8333, 1.0, 0.483], ["N", 0.6667, 0.1667, 0.483], ["N", 0.8333, 0.5, 0.483], ["N", 0.0, 0.8333, 0.483], ["N", 1.0, 0.3333, 0.483], ["Ga", 0.1667, 0.6667, 0.4405], ["Ga", 0.3333, 1.0, 0.4405], ["Ga", 0.1667, 0.1667, 0.4405], ["Ga", 0.3333, 0.5, 0.4405], ["Ga", 0.5, 0.8333, 0.4405], ["Ga", 0.5, 0.3333, 0.4405], ["Ga", 0.6667, 0.6667, 0.4405], ["Ga", 0.8333, 1.0, 0.4405], ["Ga", 0.6667, 0.1667, 0.4405], ["Ga", 0.8333, 0.5, 0.4405], ["Ga", 0.0, 0.8333, 0.4405], ["Ga", 1.0, 0.3333, 0.4405], ["N", 0.0, 0.5, 0.4266], ["N", 0.1667, 0.8333, 0.4266], ["N", 0.0, 0.0, 0.4266], ["N", 0.1667, 0.3333, 0.4266], ["N", 0.3333, 0.6667, 0.4266], ["N", 0.3333, 0.1667, 0.4266], ["N", 0.5, 0.5, 0.4266], ["N", 0.6667, 0.8333, 0.4266], ["N", 0.5, 0.0, 0.4266], ["N", 0.6667, 0.3333, 0.4266], ["N", 0.8333, 0.6667, 0.4266], ["N", 0.8333, 0.1667, 0.4266], ["Ga", 0.0, 0.5, 0.3841], ["Ga", 0.1667, 0.8333, 0.3841], ["Ga", 0.0, 0.0, 0.3841], ["Ga", 0.1667, 0.3333, 0.3841], ["Ga", 0.3333, 0.6667, 0.3841], ["Ga", 0.3333, 0.1667, 0.3841], ["Ga", 0.5, 0.5, 0.3841], ["Ga", 0.6667, 0.8333, 0.3841], ["Ga", 0.5, 0.0, 0.3841], ["Ga", 0.6667, 0.3333, 0.3841], ["Ga", 0.8333, 0.6667, 0.3841], ["Ga", 0.8333, 0.1667, 0.3841], ["N", 0.1667, 0.6667, 0.3701], ["N", 0.3333, 1.0, 0.3701], ["N", 0.1667, 0.1667, 0.3701], ["N", 0.3333, 0.5, 0.3701], ["N", 0.5, 0.8333, 0.3701], ["N", 0.5, 0.3333, 0.3701], ["N", 0.6667, 0.6667, 0.3701], ["N", 0.8333, 1.0, 0.3701], ["N", 0.6667, 0.1667, 0.3701], ["N", 0.8333, 0.5, 0.3701], ["N", 0.0, 0.8333, 0.3701], ["N", 1.0, 0.3333, 0.3701], ["H", 0.3333, 1.0, 0.348], ["H", 0.1667, 0.1667, 0.348], ["H", 0.3333, 0.5, 0.348], ["H", 0.5, 0.8333, 0.348], ["H", 0.6667, 0.6667, 0.348], ["H", 0.6667, 0.1667, 0.348], ["H", 0.8333, 0.5, 0.348], ["H", 0.0, 0.8333, 0.348], ["H", 1.0, 0.3333, 0.348], ["Ga", 0.9973, 0.499, 0.9993], ["Ga", 0.1647, 0.8301, 0.0083], ["Ga", 0.9967, 0.9946, 0.0001], ["Ga", 0.1722, 0.3349, 0.9973], ["Ga", 0.3333, 0.6676, 0.001], ["Ga", 0.3323, 0.1691, 0.0001], ["Ga", 0.5012, 0.5007, 0.0031], ["Ga", 0.6641, 0.8381, 0.0008], ["Ga", 0.4969, 0.0049, 0.0004], ["Ga", 0.6646, 0.3326, 0.9981], ["Ga", 0.8262, 0.6658, 0.0007], ["Ga", 0.83, 0.1631, 0.0011], ["N", 0.1639, 0.6632, 0.015], ["N", 0.3285, 0.0001, 0.0151], ["N", 0.1625, 0.1628, 0.0129], ["N", 0.3343, 0.5024, 0.0145], ["N", 0.4974, 0.8379, 0.0139], ["N", 0.4989, 0.3314, 0.0147], ["N", 0.6657, 0.673, 0.0149], ["N", 0.834, 0.9992, 0.0146], ["N", 0.6656, 0.1675, 0.0145], ["N", 0.8312, 0.5019, 0.0131], ["N", 0.9961, 0.8279, 0.0147], ["N", 0.0009, 0.3321, 0.012], ["Ga", 0.1662, 0.6642, 0.0576], ["Ga", 0.3347, 0.002, 0.0576], ["Ga", 0.1662, 0.1667, 0.0557], ["Ga", 0.333, 0.4997, 0.0566], ["Ga", 0.4999, 0.8342, 0.0564], ["Ga", 0.5005, 0.3327, 0.0566], ["Ga", 0.6666, 0.6679, 0.0571], ["Ga", 0.8334, 0.0, 0.0567], ["Ga", 0.6669, 0.1674, 0.0564], ["Ga", 0.8327, 0.4997, 0.0559], ["Ga", 0.9978, 0.8327, 0.0576], ["Ga", 0.0008, 0.333, 0.0555], ["N", 0.0, 0.5, 0.0704], ["N", 0.1667, 0.8333, 0.0704], ["N", 0.0, 0.0, 0.0704], ["N", 0.1667, 0.3333, 0.0704], ["N", 0.3333, 0.6667, 0.0704], ["N", 0.3333, 0.1667, 0.0704], ["N", 0.5, 0.5, 0.0704], ["N", 0.6667, 0.8333, 0.0704], ["N", 0.5, 0.0, 0.0704], ["N", 0.6667, 0.3333, 0.0704], ["N", 0.8333, 0.6667, 0.0704], ["N", 0.8333, 0.1667, 0.0704], ["Ga", 0.0, 0.5, 0.1129], ["Ga", 0.1667, 0.8333, 0.1129], ["Ga", 0.0, 0.0, 0.1129], ["Ga", 0.1667, 0.3333, 0.1129], ["Ga", 0.3333, 0.6667, 0.1129], ["Ga", 0.3333, 0.1667, 0.1129], ["Ga", 0.5, 0.5, 0.1129], ["Ga", 0.6667, 0.8333, 0.1129], ["Ga", 0.5, 0.0, 0.1129], ["Ga", 0.6667, 0.3333, 0.1129], ["Ga", 0.8333, 0.6667, 0.1129], ["Ga", 0.8333, 0.1667, 0.1129], ["N", 0.1667, 0.6667, 0.1268], ["N", 0.3333, 1.0, 0.1268], ["N", 0.1667, 0.1667, 0.1268], ["N", 0.3333, 0.5, 0.1268], ["N", 0.5, 0.8333, 0.1268], ["N", 0.5, 0.3333, 0.1268], ["N", 0.6667, 0.6667, 0.1268], ["N", 0.8333, 1.0, 0.1268], ["N", 0.6667, 0.1667, 0.1268], ["N", 0.8333, 0.5, 0.1268], ["N", 0.0, 0.8333, 0.1268], ["N", 1.0, 0.3333, 0.1268], ["Ga", 0.1667, 0.6667, 0.1694], ["Ga", 0.3333, 1.0, 0.1694], ["Ga", 0.1667, 0.1667, 0.1694], ["Ga", 0.3333, 0.5, 0.1694], ["Ga", 0.5, 0.8333, 0.1694], ["Ga", 0.5, 0.3333, 0.1694], ["Ga", 0.6667, 0.6667, 0.1694], ["Ga", 0.8333, 1.0, 0.1694], ["Ga", 0.6667, 0.1667, 0.1694], ["Ga", 0.8333, 0.5, 0.1694], ["Ga", 0.0, 0.8333, 0.1694], ["Ga", 1.0, 0.3333, 0.1694], ["N", 0.0, 0.5, 0.1833], ["N", 0.1667, 0.8333, 0.1833], ["N", 0.0, 0.0, 0.1833], ["N", 0.1667, 0.3333, 0.1833], ["N", 0.3333, 0.6667, 0.1833], ["N", 0.3333, 0.1667, 0.1833], ["N", 0.5, 0.5, 0.1833], ["N", 0.6667, 0.8333, 0.1833], ["N", 0.5, 0.0, 0.1833], ["N", 0.6667, 0.3333, 0.1833], ["N", 0.8333, 0.6667, 0.1833], ["N", 0.8333, 0.1667, 0.1833], ["Ga", 0.0, 0.5, 0.2258], ["Ga", 0.1667, 0.8333, 0.2258], ["Ga", 0.0, 0.0, 0.2258], ["Ga", 0.1667, 0.3333, 0.2258], ["Ga", 0.3333, 0.6667, 0.2258], ["Ga", 0.3333, 0.1667, 0.2258], ["Ga", 0.5, 0.5, 0.2258], ["Ga", 0.6667, 0.8333, 0.2258], ["Ga", 0.5, 0.0, 0.2258], ["Ga", 0.6667, 0.3333, 0.2258], ["Ga", 0.8333, 0.6667, 0.2258], ["Ga", 0.8333, 0.1667, 0.2258], ["N", 0.1667, 0.6667, 0.2397], ["N", 0.3333, 1.0, 0.2397], ["N", 0.1667, 0.1667, 0.2397], ["N", 0.3333, 0.5, 0.2397], ["N", 0.5, 0.8333, 0.2397], ["N", 0.5, 0.3333, 0.2397], ["N", 0.6667, 0.6667, 0.2397], ["N", 0.8333, 1.0, 0.2397], ["N", 0.6667, 0.1667, 0.2397], ["N", 0.8333, 0.5, 0.2397], ["N", 0.0, 0.8333, 0.2397], ["N", 1.0, 0.3333, 0.2397], ["H", 0.3333, 1.0, 0.2619], ["H", 0.1667, 0.1667, 0.2619], ["H", 0.3333, 0.5, 0.2619], ["H", 0.5, 0.8333, 0.2619], ["H", 0.6667, 0.6667, 0.2619], ["H", 0.6667, 0.1667, 0.2619], ["H", 0.8333, 0.5, 0.2619], ["H", 0.0, 0.8333, 0.2619], ["H", 1.0, 0.3333, 0.2619], ["Tm", 0.4464, 0.9071, 0.8464], ["O", 0.9907, 0.8717, 0.8343], ["O", 0.7986, 0.6726, 0.6491], ["B", 0.0305, 0.4892, 0.9332], ["O", 0.6943, 0.5586, 0.7583], ["O", 0.0105, 0.5197, 0.6514], ["O", 0.6755, 0.7996, 0.6497], ["O", 0.4919, 0.0179, 0.6484], ["O", 0.803, 0.3503, 0.7692], ["Tm", 0.4402, 0.6936, 0.7214], ["O", 0.4723, 0.0309, 0.9618], ["O", 0.228, 0.6656, 0.708], ["Tm", 0.0945, 0.9449, 0.6847], ["Tm", 0.8237, 0.6429, 0.7965], ["Tm", 0.6245, 0.2254, 0.797], ["B", 0.7805, 0.1046, 0.82], ["O", 0.18, 0.8223, 0.8424], ["O", 0.4157, 0.8005, 0.7586], ["O", 0.8524, 0.0754, 0.7981], ["B", 0.4157, 0.107, 0.8966], ["B", 0.4115, 0.2631, 0.7546], ["Tm", 0.2068, 0.3122, 0.7288], ["Tm", 0.8574, 0.1893, 0.7558], ["O", 0.4307, 0.0334, 0.809], ["O", 0.64, 0.4219, 0.8113], ["O", 0.6724, 0.9997, 0.9198], ["Tm", 0.8254, 0.9961, 0.6735], ["O", 0.0239, 0.1561, 0.7508], ["O", 0.0001, 0.0133, 0.6497], ["O", 0.3939, 0.5968, 0.9229], ["O", 0.161, 0.2384, 0.8154], ["O", 0.5101, 0.9098, 0.7033], ["O", 0.6693, 0.5301, 0.7074], ["B", 0.1198, 0.2574, 0.8824], ["O", 0.0574, 0.3288, 0.8706], ["O", 0.3281, 0.6807, 0.6497], ["O", 0.0615, 0.1174, 0.8838], ["Tm", 0.9123, 0.4002, 0.8645], ["O", 0.2767, 0.9284, 0.7676], ["B", 0.6714, 0.6709, 0.6503], ["O", 0.4201, 0.7713, 0.8086], ["O", 0.3012, 0.4838, 0.8344], ["O", 0.1687, 0.3163, 0.6496], ["O", 0.6623, 0.8638, 0.9603], ["O", 0.6604, 0.9886, 0.8296], ["O", 0.0418, 0.3392, 0.7053], ["O", 0.2547, 0.9299, 0.7101], ["B", 0.2312, 0.3606, 0.825], ["O", 0.6393, 0.0676, 0.7662], ["Tm", 0.621, 0.8764, 0.783], ["B", 0.1205, 0.8939, 0.8293], ["O", 0.2129, 0.1956, 0.6896], ["B", 0.868, 0.832, 0.9463], ["O", 0.8078, 0.1462, 0.7076], ["Tm", 0.9637, 0.9044, 0.8812], ["O", 0.1067, 0.6056, 0.8658], ["O", 0.4341, 0.0593, 0.8719], ["O", 0.4737, 0.3856, 0.7365], ["Tm", 0.0556, 0.0591, 0.7857], ["O", 0.8417, 0.3677, 0.699], ["O", 0.3526, 0.489, 0.6982], ["O", 0.9153, 0.9345, 0.7049], ["Tm", 0.5993, 0.7746, 0.9074], ["Tm", 0.8643, 0.5471, 0.6771], ["O", 0.4931, 0.2121, 0.7629], ["O", 0.9621, 0.5983, 0.7704], ["B", 0.31, 0.9873, 0.794], ["O", 0.3489, 0.0272, 0.9203], ["O", 0.0041, 0.5139, 0.9603], ["Tm", 0.8187, 0.7635, 0.7324], ["B", 0.6171, 0.4897, 0.7354], ["Tm", 0.4584, 0.0274, 0.7353], ["B", 0.7105, 0.9933, 0.9475], ["Tm", 0.6503, 0.1716, 0.6756], ["O", 0.0347, 0.4249, 0.7655], ["O", 0.3488, 0.1628, 0.96], ["O", 0.8063, 0.2366, 0.8268], ["O", 0.3187, 0.6849, 0.9623], ["O", 0.2761, 0.4999, 0.7559], ["O", 0.8344, 0.8466, 0.9191], ["Tm", 0.3344, 0.8512, 0.6742], ["B", 0.3905, 0.0742, 0.9484], ["O", 0.5478, 0.5458, 0.649], ["O", 0.4815, 0.2562, 0.9017], ["O", 0.2742, 0.2035, 0.7593], ["O", 0.2297, 0.352, 0.9604], ["O", 0.1682, 0.5533, 0.9226], ["Tm", 0.3779, 0.3757, 0.9306], ["B", 0.6529, 0.5892, 0.946], ["O", 0.6209, 0.5836, 0.9181], ["O", 0.8101, 0.1535, 0.6495], ["O", 0.3309, 0.23, 0.6467], ["O", 0.7924, 0.1215, 0.9614], ["B", 0.1782, 0.5197, 0.7677], ["O", 0.9288, 0.401, 0.9146], ["Tm", 0.2653, 0.5456, 0.8778], ["O", 0.0522, 0.7751, 0.8867], ["B", 0.3472, 0.7396, 0.7839], ["O", 0.2547, 0.3479, 0.8927], ["O", 0.5094, 0.1934, 0.7027], ["O", 0.4485, 0.7559, 0.8752], ["B", 0.7058, 0.7845, 0.8395], ["O", 0.6796, 0.3319, 0.9595], ["O", 0.1993, 0.9929, 0.8086], ["B", 0.6884, 0.4567, 0.8389], ["Tm", 0.4858, 0.3569, 0.6836], ["Tm", 0.1373, 0.7503, 0.7378], ["O", 0.5922, 0.411, 0.8616], ["O", 0.6617, 0.3551, 0.6532], ["B", 0.5958, 0.3256, 0.8822], ["O", 0.969, 0.9345, 0.9621], ["O", 0.9289, 0.8381, 0.7718], ["O", 0.7883, 0.6894, 0.959], ["O", 0.2063, 0.6415, 0.7818], ["B", 0.2242, 0.2393, 0.6612], ["B", 0.903, 0.2885, 0.702], ["B", 0.2944, 0.6106, 0.9381], ["O", 0.7027, 0.2998, 0.885], ["B", 0.1064, 0.7298, 0.8667], ["O", 0.5472, 0.5033, 0.9645], ["B", 0.9304, 0.4642, 0.769], ["Tm", 0.7289, 0.2353, 0.929], ["O", 0.1612, 0.8548, 0.6508], ["Tm", 0.1847, 0.5042, 0.675], ["O", 0.6861, 0.7405, 0.8136], ["O", 0.9742, 0.7196, 0.7078], ["O", 0.6395, 0.7795, 0.7438], ["O", 0.8301, 0.5367, 0.8422], ["O", 0.7365, 0.8145, 0.8661]]}, "structure_after_r2scan": {"lattice_angstrom": [[9.567, 5.524, 0.0], [-9.567, 5.524, 0.0], [0.0, 0.0, 46.006]], "sites_fractional": [["Ga", 0.0056, 0.5049, 0.6111], ["Ga", 0.1676, 0.8376, 0.6107], ["Ga", 0.0007, 0.0013, 0.6104], ["Ga", 0.1668, 0.3297, 0.6084], ["Ga", 0.3356, 0.6713, 0.6097], ["Ga", 0.3346, 0.1715, 0.6078], ["Ga", 0.5021, 0.502, 0.6088], ["Ga", 0.6673, 0.8343, 0.6084], ["Ga", 0.5019, 0.0069, 0.6086], ["Ga", 0.668, 0.3377, 0.6124], ["Ga", 0.836, 0.67, 0.6076], ["Ga", 0.8329, 0.1677, 0.6104], ["N", 0.169, 0.6715, 0.5958], ["N", 0.3328, 0.0041, 0.5953], ["N", 0.1653, 0.1652, 0.5946], ["N", 0.3344, 0.5011, 0.5965], ["N", 0.5031, 0.8375, 0.5959], ["N", 0.5045, 0.3376, 0.5957], ["N", 0.6678, 0.6686, 0.5944], ["N", 0.8336, 0.0006, 0.5959], ["N", 0.6701, 0.1745, 0.5959], ["N", 0.8358, 0.5019, 0.5969], ["N", 0.001, 0.8356, 0.5958], ["N", 0.0019, 0.3353, 0.5967], ["Ga", 0.1666, 0.6674, 0.5538], ["Ga", 0.3327, 0.0001, 0.5533], ["Ga", 0.1661, 0.166, 0.5529], ["Ga", 0.3335, 0.5003, 0.5536], ["Ga", 0.5004, 0.8339, 0.5534], ["Ga", 0.5016, 0.334, 0.5534], ["Ga", 0.6669, 0.6671, 0.5526], ["Ga", 0.8337, 0.0004, 0.5536], ["Ga", 0.6674, 0.1684, 0.5538], ["Ga", 0.8334, 0.4993, 0.5541], ["Ga", 0.0008, 0.8342, 0.5535], ["Ga", 0.9998, 0.3337, 0.554], ["N", 0.0, 0.5, 0.5395], ["N", 0.1667, 0.8333, 0.5395], ["N", 0.0, 0.0, 0.5395], ["N", 0.1667, 0.3333, 0.5395], ["N", 0.3333, 0.6667, 0.5395], ["N", 0.3333, 0.1667, 0.5395], ["N", 0.5, 0.5, 0.5395], ["N", 0.6667, 0.8333, 0.5395], ["N", 0.5, 0.0, 0.5395], ["N", 0.6667, 0.3333, 0.5395], ["N", 0.8333, 0.6667, 0.5395], ["N", 0.8333, 0.1667, 0.5395], ["Ga", 0.0, 0.5, 0.497], ["Ga", 0.1667, 0.8333, 0.497], ["Ga", 0.0, 0.0, 0.497], ["Ga", 0.1667, 0.3333, 0.497], ["Ga", 0.3333, 0.6667, 0.497], ["Ga", 0.3333, 0.1667, 0.497], ["Ga", 0.5, 0.5, 0.497], ["Ga", 0.6667, 0.8333, 0.497], ["Ga", 0.5, 0.0, 0.497], ["Ga", 0.6667, 0.3333, 0.497], ["Ga", 0.8333, 0.6667, 0.497], ["Ga", 0.8333, 0.1667, 0.497], ["N", 0.1667, 0.6667, 0.483], ["N", 0.3333, 1.0, 0.483], ["N", 0.1667, 0.1667, 0.483], ["N", 0.3333, 0.5, 0.483], ["N", 0.5, 0.8333, 0.483], ["N", 0.5, 0.3333, 0.483], ["N", 0.6667, 0.6667, 0.483], ["N", 0.8333, 1.0, 0.483], ["N", 0.6667, 0.1667, 0.483], ["N", 0.8333, 0.5, 0.483], ["N", 0.0, 0.8333, 0.483], ["N", 1.0, 0.3333, 0.483], ["Ga", 0.1667, 0.6667, 0.4405], ["Ga", 0.3333, 1.0, 0.4405], ["Ga", 0.1667, 0.1667, 0.4405], ["Ga", 0.3333, 0.5, 0.4405], ["Ga", 0.5, 0.8333, 0.4405], ["Ga", 0.5, 0.3333, 0.4405], ["Ga", 0.6667, 0.6667, 0.4405], ["Ga", 0.8333, 1.0, 0.4405], ["Ga", 0.6667, 0.1667, 0.4405], ["Ga", 0.8333, 0.5, 0.4405], ["Ga", 0.0, 0.8333, 0.4405], ["Ga", 1.0, 0.3333, 0.4405], ["N", 0.0, 0.5, 0.4266], ["N", 0.1667, 0.8333, 0.4266], ["N", 0.0, 0.0, 0.4266], ["N", 0.1667, 0.3333, 0.4266], ["N", 0.3333, 0.6667, 0.4266], ["N", 0.3333, 0.1667, 0.4266], ["N", 0.5, 0.5, 0.4266], ["N", 0.6667, 0.8333, 0.4266], ["N", 0.5, 0.0, 0.4266], ["N", 0.6667, 0.3333, 0.4266], ["N", 0.8333, 0.6667, 0.4266], ["N", 0.8333, 0.1667, 0.4266], ["Ga", 0.0, 0.5, 0.3841], ["Ga", 0.1667, 0.8333, 0.3841], ["Ga", 0.0, 0.0, 0.3841], ["Ga", 0.1667, 0.3333, 0.3841], ["Ga", 0.3333, 0.6667, 0.3841], ["Ga", 0.3333, 0.1667, 0.3841], ["Ga", 0.5, 0.5, 0.3841], ["Ga", 0.6667, 0.8333, 0.3841], ["Ga", 0.5, 0.0, 0.3841], ["Ga", 0.6667, 0.3333, 0.3841], ["Ga", 0.8333, 0.6667, 0.3841], ["Ga", 0.8333, 0.1667, 0.3841], ["N", 0.1667, 0.6667, 0.3701], ["N", 0.3333, 1.0, 0.3701], ["N", 0.1667, 0.1667, 0.3701], ["N", 0.3333, 0.5, 0.3701], ["N", 0.5, 0.8333, 0.3701], ["N", 0.5, 0.3333, 0.3701], ["N", 0.6667, 0.6667, 0.3701], ["N", 0.8333, 1.0, 0.3701], ["N", 0.6667, 0.1667, 0.3701], ["N", 0.8333, 0.5, 0.3701], ["N", 0.0, 0.8333, 0.3701], ["N", 1.0, 0.3333, 0.3701], ["H", 0.3333, 1.0, 0.348], ["H", 0.1667, 0.1667, 0.348], ["H", 0.3333, 0.5, 0.348], ["H", 0.5, 0.8333, 0.348], ["H", 0.6667, 0.6667, 0.348], ["H", 0.6667, 0.1667, 0.348], ["H", 0.8333, 0.5, 0.348], ["H", 0.0, 0.8333, 0.348], ["H", 1.0, 0.3333, 0.348], ["Ga", 0.9973, 0.4946, 0.9987], ["Ga", 0.1647, 0.8283, 0.0078], ["Ga", 0.9962, 0.9915, 0.9998], ["Ga", 0.1735, 0.3323, 0.997], ["Ga", 0.3337, 0.6641, 0.9999], ["Ga", 0.3322, 0.1673, 0.0003], ["Ga", 0.5012, 0.4983, 0.0025], ["Ga", 0.6644, 0.8337, 0.0005], ["Ga", 0.4984, 0.0035, 0.9999], ["Ga", 0.6651, 0.331, 0.9978], ["Ga", 0.8269, 0.6632, 0.0005], ["Ga", 0.8292, 0.1588, 0.0007], ["N", 0.1647, 0.6611, 0.0142], ["N", 0.3297, 0.9982, 0.0148], ["N", 0.1621, 0.1596, 0.0131], ["N", 0.3351, 0.5002, 0.0145], ["N", 0.4975, 0.8355, 0.0134], ["N", 0.4992, 0.3295, 0.0147], ["N", 0.6662, 0.6696, 0.015], ["N", 0.8338, 0.9959, 0.0146], ["N", 0.6663, 0.1656, 0.0143], ["N", 0.8327, 0.4998, 0.013], ["N", 0.9962, 0.8254, 0.0149], ["N", 0.0009, 0.3282, 0.0119], ["Ga", 0.1663, 0.6638, 0.057], ["Ga", 0.3348, 0.0018, 0.0573], ["Ga", 0.166, 0.1663, 0.0556], ["Ga", 0.3332, 0.4996, 0.0564], ["Ga", 0.4998, 0.8339, 0.056], ["Ga", 0.5006, 0.3327, 0.0565], ["Ga", 0.6665, 0.6675, 0.0569], ["Ga", 0.8334, 0.9997, 0.0566], ["Ga", 0.6669, 0.1672, 0.0562], ["Ga", 0.8329, 0.4995, 0.0556], ["Ga", 0.9978, 0.8324, 0.0574], ["Ga", 0.0007, 0.3322, 0.0552], ["N", 0.0, 0.5, 0.0704], ["N", 0.1667, 0.8333, 0.0704], ["N", 0.0, 0.0, 0.0704], ["N", 0.1667, 0.3333, 0.0704], ["N", 0.3333, 0.6667, 0.0704], ["N", 0.3333, 0.1667, 0.0704], ["N", 0.5, 0.5, 0.0704], ["N", 0.6667, 0.8333, 0.0704], ["N", 0.5, 0.0, 0.0704], ["N", 0.6667, 0.3333, 0.0704], ["N", 0.8333, 0.6667, 0.0704], ["N", 0.8333, 0.1667, 0.0704], ["Ga", 0.0, 0.5, 0.1129], ["Ga", 0.1667, 0.8333, 0.1129], ["Ga", 0.0, 0.0, 0.1129], ["Ga", 0.1667, 0.3333, 0.1129], ["Ga", 0.3333, 0.6667, 0.1129], ["Ga", 0.3333, 0.1667, 0.1129], ["Ga", 0.5, 0.5, 0.1129], ["Ga", 0.6667, 0.8333, 0.1129], ["Ga", 0.5, 0.0, 0.1129], ["Ga", 0.6667, 0.3333, 0.1129], ["Ga", 0.8333, 0.6667, 0.1129], ["Ga", 0.8333, 0.1667, 0.1129], ["N", 0.1667, 0.6667, 0.1268], ["N", 0.3333, 1.0, 0.1268], ["N", 0.1667, 0.1667, 0.1268], ["N", 0.3333, 0.5, 0.1268], ["N", 0.5, 0.8333, 0.1268], ["N", 0.5, 0.3333, 0.1268], ["N", 0.6667, 0.6667, 0.1268], ["N", 0.8333, 1.0, 0.1268], ["N", 0.6667, 0.1667, 0.1268], ["N", 0.8333, 0.5, 0.1268], ["N", 0.0, 0.8333, 0.1268], ["N", 1.0, 0.3333, 0.1268], ["Ga", 0.1667, 0.6667, 0.1694], ["Ga", 0.3333, 1.0, 0.1694], ["Ga", 0.1667, 0.1667, 0.1694], ["Ga", 0.3333, 0.5, 0.1694], ["Ga", 0.5, 0.8333, 0.1694], ["Ga", 0.5, 0.3333, 0.1694], ["Ga", 0.6667, 0.6667, 0.1694], ["Ga", 0.8333, 1.0, 0.1694], ["Ga", 0.6667, 0.1667, 0.1694], ["Ga", 0.8333, 0.5, 0.1694], ["Ga", 0.0, 0.8333, 0.1694], ["Ga", 1.0, 0.3333, 0.1694], ["N", 0.0, 0.5, 0.1833], ["N", 0.1667, 0.8333, 0.1833], ["N", 0.0, 0.0, 0.1833], ["N", 0.1667, 0.3333, 0.1833], ["N", 0.3333, 0.6667, 0.1833], ["N", 0.3333, 0.1667, 0.1833], ["N", 0.5, 0.5, 0.1833], ["N", 0.6667, 0.8333, 0.1833], ["N", 0.5, 0.0, 0.1833], ["N", 0.6667, 0.3333, 0.1833], ["N", 0.8333, 0.6667, 0.1833], ["N", 0.8333, 0.1667, 0.1833], ["Ga", 0.0, 0.5, 0.2258], ["Ga", 0.1667, 0.8333, 0.2258], ["Ga", 0.0, 0.0, 0.2258], ["Ga", 0.1667, 0.3333, 0.2258], ["Ga", 0.3333, 0.6667, 0.2258], ["Ga", 0.3333, 0.1667, 0.2258], ["Ga", 0.5, 0.5, 0.2258], ["Ga", 0.6667, 0.8333, 0.2258], ["Ga", 0.5, 0.0, 0.2258], ["Ga", 0.6667, 0.3333, 0.2258], ["Ga", 0.8333, 0.6667, 0.2258], ["Ga", 0.8333, 0.1667, 0.2258], ["N", 0.1667, 0.6667, 0.2397], ["N", 0.3333, 1.0, 0.2397], ["N", 0.1667, 0.1667, 0.2397], ["N", 0.3333, 0.5, 0.2397], ["N", 0.5, 0.8333, 0.2397], ["N", 0.5, 0.3333, 0.2397], ["N", 0.6667, 0.6667, 0.2397], ["N", 0.8333, 1.0, 0.2397], ["N", 0.6667, 0.1667, 0.2397], ["N", 0.8333, 0.5, 0.2397], ["N", 0.0, 0.8333, 0.2397], ["N", 1.0, 0.3333, 0.2397], ["H", 0.3333, 1.0, 0.2619], ["H", 0.1667, 0.1667, 0.2619], ["H", 0.3333, 0.5, 0.2619], ["H", 0.5, 0.8333, 0.2619], ["H", 0.6667, 0.6667, 0.2619], ["H", 0.6667, 0.1667, 0.2619], ["H", 0.8333, 0.5, 0.2619], ["H", 0.0, 0.8333, 0.2619], ["H", 1.0, 0.3333, 0.2619], ["Tm", 0.4388, 0.8814, 0.8463], ["O", 0.9869, 0.8186, 0.8322], ["O", 0.8034, 0.6671, 0.6491], ["B", 0.0292, 0.4637, 0.9332], ["O", 0.6939, 0.5522, 0.7593], ["O", 0.0149, 0.5136, 0.6508], ["O", 0.6799, 0.7939, 0.6498], ["O", 0.4936, 0.0198, 0.6473], ["O", 0.8177, 0.3518, 0.7728], ["Tm", 0.4523, 0.6886, 0.7178], ["O", 0.4756, 0.0292, 0.9609], ["O", 0.2421, 0.6636, 0.7066], ["Tm", 0.1043, 0.9423, 0.6846], ["Tm", 0.8241, 0.6467, 0.7995], ["Tm", 0.6327, 0.2232, 0.798], ["B", 0.7884, 0.0765, 0.8207], ["O", 0.1897, 0.7947, 0.842], ["O", 0.4338, 0.7992, 0.7548], ["O", 0.86, 0.0596, 0.7979], ["B", 0.4057, 0.0776, 0.8983], ["B", 0.4187, 0.2522, 0.754], ["Tm", 0.2177, 0.3077, 0.7288], ["Tm", 0.8706, 0.1923, 0.7571], ["O", 0.4395, 0.0304, 0.8111], ["O", 0.6462, 0.4217, 0.8121], ["O", 0.6716, 0.9823, 0.9194], ["Tm", 0.8288, 0.9884, 0.6755], ["O", 0.0341, 0.1562, 0.751], ["O", 0.0032, 0.0085, 0.65], ["O", 0.3959, 0.5752, 0.9214], ["O", 0.1746, 0.2292, 0.8129], ["O", 0.5293, 0.919, 0.7003], ["O", 0.676, 0.5201, 0.708], ["B", 0.1226, 0.2263, 0.8799], ["O", 0.0618, 0.3008, 0.8686], ["O", 0.3334, 0.6768, 0.6491], ["O", 0.0665, 0.0866, 0.878], ["Tm", 0.9118, 0.3701, 0.8656], ["O", 0.2952, 0.9228, 0.7683], ["B", 0.6764, 0.6656, 0.6503], ["O", 0.442, 0.7785, 0.805], ["O", 0.3123, 0.4709, 0.8338], ["O", 0.1717, 0.3108, 0.6492], ["O", 0.6658, 0.8503, 0.9603], ["O", 0.6869, 0.9482, 0.8345], ["O", 0.0511, 0.3369, 0.7057], ["O", 0.2644, 0.9238, 0.7103], ["B", 0.2444, 0.3496, 0.8234], ["O", 0.6523, 0.0633, 0.7673], ["Tm", 0.6413, 0.8634, 0.7785], ["B", 0.1229, 0.8581, 0.8283], ["O", 0.2162, 0.1897, 0.6892], ["B", 0.872, 0.8243, 0.9461], ["O", 0.8189, 0.1416, 0.7087], ["Tm", 0.9568, 0.8705, 0.8789], ["O", 0.1083, 0.5755, 0.8655], ["O", 0.4235, 0.0235, 0.8744], ["O", 0.4762, 0.3765, 0.7365], ["Tm", 0.0687, 0.0496, 0.7837], ["O", 0.848, 0.3597, 0.6987], ["O", 0.3595, 0.4808, 0.6966], ["O", 0.9244, 0.9234, 0.7049], ["Tm", 0.6069, 0.7597, 0.9047], ["Tm", 0.8663, 0.5368, 0.677], ["O", 0.5057, 0.2085, 0.7629], ["O", 0.9697, 0.602, 0.7714], ["B", 0.32, 0.9767, 0.7953], ["O", 0.3281, 0.0064, 0.922], ["O", 0.0044, 0.4972, 0.9598], ["Tm", 0.8297, 0.7464, 0.7314], ["B", 0.6207, 0.4819, 0.7361], ["Tm", 0.4721, 0.0233, 0.7357], ["B", 0.7089, 0.9778, 0.9472], ["Tm", 0.6542, 0.1601, 0.6764], ["O", 0.0477, 0.4319, 0.7647], ["O", 0.3473, 0.1563, 0.9603], ["O", 0.7887, 0.1956, 0.8279], ["O", 0.3227, 0.6657, 0.9611], ["O", 0.2873, 0.499, 0.7545], ["O", 0.8411, 0.8355, 0.9186], ["Tm", 0.3422, 0.8499, 0.6734], ["B", 0.3836, 0.0635, 0.9488], ["O", 0.5534, 0.54, 0.6488], ["O", 0.4855, 0.2277, 0.903], ["O", 0.2797, 0.1851, 0.7576], ["O", 0.2371, 0.3457, 0.9608], ["O", 0.1666, 0.5214, 0.9227], ["Tm", 0.3821, 0.3588, 0.9306], ["B", 0.6585, 0.5795, 0.9458], ["O", 0.6301, 0.5701, 0.9177], ["O", 0.8109, 0.1414, 0.6493], ["O", 0.3336, 0.2242, 0.6464], ["O", 0.7853, 0.1074, 0.9615], ["B", 0.1918, 0.5229, 0.7663], ["O", 0.9249, 0.3733, 0.9151], ["Tm", 0.2669, 0.5176, 0.8779], ["O", 0.0536, 0.7465, 0.8856], ["B", 0.3665, 0.7456, 0.7806], ["O", 0.2533, 0.3148, 0.8928], ["O", 0.5146, 0.1879, 0.7028], ["O", 0.4462, 0.733, 0.8737], ["B", 0.7096, 0.8278, 0.8374], ["O", 0.6804, 0.3291, 0.9594], ["O", 0.1991, 0.9657, 0.8091], ["B", 0.6905, 0.4361, 0.8401], ["Tm", 0.49, 0.35, 0.6835], ["Tm", 0.1505, 0.7438, 0.7374], ["O", 0.5875, 0.3769, 0.8618], ["O", 0.6668, 0.3489, 0.6533], ["B", 0.5941, 0.2926, 0.882], ["O", 0.9696, 0.9291, 0.9622], ["O", 0.9292, 0.8333, 0.771], ["O", 0.7935, 0.6815, 0.959], ["O", 0.2245, 0.6487, 0.7792], ["B", 0.2272, 0.2334, 0.6609], ["B", 0.9117, 0.2833, 0.7027], ["B", 0.2955, 0.5849, 0.9376], ["O", 0.6995, 0.2648, 0.8842], ["B", 0.1094, 0.7001, 0.8664], ["O", 0.5501, 0.4985, 0.9643], ["B", 0.9423, 0.4696, 0.7705], ["Tm", 0.7159, 0.2149, 0.9297], ["O", 0.1689, 0.854, 0.6501], ["Tm", 0.1894, 0.4981, 0.6744], ["O", 0.7038, 0.7579, 0.8131], ["O", 0.9857, 0.7097, 0.7071], ["O", 0.6521, 0.7734, 0.7385], ["O", 0.8305, 0.5003, 0.8447], ["O", 0.7396, 0.804, 0.8646]]}, "definitions": "The barrier for holes is the channel's valence edge less the insulator's, and that for electrons is the insulator's conduction edge less the channel's. By our own rule, the glass's valence edge passes over one filled level for every 20 anions, which in oxides usually puts it 0.2 to 0.7 eV under the highest, and with nitrogen can put it further. Its conduction edge passes over up to as many empty levels that are spread over fewer than ten atoms.", "run_times": ["r²SCAN and HSE06 on the channel's crystal in our DFT code (4 atoms): 11 s on 16 vCPUs (Intel Xeon).", "melt, quench and vibrations of the glass with PET-MAD, 6 runs (110 atoms): 1,447 to 2,064 s each on 4 vCPUs (AMD EPYC, Intel Xeon).", "r²SCAN relaxation of the glass in our DFT code, 6 runs (110 atoms): 179 to 534 s each on 16 vCPUs (AMD EPYC).", "levels of the glass in our DFT code, once with HSE06 and twice with dielectric-dependent PBE0, 6 runs (110 atoms): 210 to 608 s each on 16 vCPUs (AMD EPYC, Intel Xeon).", "melt and quench of the insulator on the channel with PET-MAD, 10 runs (297 atoms): 772 to 1,518 s each on 16 vCPUs (AMD EPYC, Intel Xeon).", "r²SCAN relaxation of the stack in our DFT code, 10 runs (387 atoms): 386 to 984 s each on 16 vCPUs (AMD EPYC, Intel Xeon)."]}